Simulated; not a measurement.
{"formula": "InAlO3", "space_group": "P6_3/mmc", "property": "refractive index and optical absorption", "method": {"name": "r²SCAN by independent particles, moved to HSE06's gap, without excitons, local fields, phonons or spin–orbit coupling", "program": "dft", "known_error": "In our tests on 54 crystals with direct gaps over 1.2 eV, it missed the refractive index measured below the gap by 3% on average, while Abbe numbers were about a quarter too high, and absorption near the edge was often only half the measured."}, "notes": ["The remaining notes are on the crystal's structure and ground state.", "The gap in r²SCAN is typically 20 to 30% too narrow, by our tests."], "caution": "The crystal's structure or ground state is in some doubt; see the notes after the results.", "values": {"refractive_index_at_long_wavelengths": 1.85, "electronic_permittivity": 3.41, "refractive_index_at_589_nm": 1.87, "refractive_index_at_589_nm_by_polarisation": {"across c": 1.89, "along c": 1.85}, "birefringence_at_long_wavelengths": 0.043, "birefringence_at_589_nm": 0.042, "abbe_number": 44, "onset_of_direct_absorption_at_1_per_μm_eV": 4.4, "onset_above_band_gap_eV": 0.34, "onset_of_direct_absorption_at_10_per_μm_eV": 5.53, "direct_absorption_at_589_nm_per_μm": 0, "efficiency_of_an_ideal_solar_cell_0.5_μm_thick_by_direct_absorption_percent": 0.0}, "structure": {"cell": {"a": 3.251, "c": 11.873}, "sites": [["In", "2a", 0, 0, 0], ["Al", "2c", "1/3", "2/3", 0.25], ["O", "2b", 0, 0, 0.25], ["O", "4f", "1/3", "2/3", 0.0917]], "relaxed_in": "r²SCAN", "starting_structure": "a calculated one from the Materials Project"}, "ground_state": {"method": "r²SCAN", "program": "dft", "energy_above_hull_meV_per_atom": 32, "magnetic_order": "none"}, "notes_on_the_results": {"notes": ["Every transition is moved up by 1.03 eV, which makes the least direct gap 4.39 eV, as in HSE06. The band gap in HSE06 is 4.06 eV, and without phonons nothing is absorbed between the two.", "The transition across r²SCAN's least direct gap, at Γ, is allowed: its Kane energy 2|p|²/m is 3.1 eV, as a mean over polarisations (0.00 across c and 9.2 along c).", "Some polarisation reaches 1 per μm at 4.39 eV, and at 5.08 eV all of them do, a spread of 0.69 eV. By axis, it is first reached at 5.08 eV across c and 4.39 eV along c.", "The onsets share the error of HSE06's gap. In our tests on crystals other than halides to which it gave 4 to 6 eV, HSE06 missed 14 measured band gaps by 0.4 eV on average, nearly always too narrow, and 28 edges of absorption by as much, either way.", "The remaining notes are on the crystal's structure and ground state.", "Learned potentials relaxed some other structures of this formula and put them higher, and DFT didn't calculate them, so one may still be lower."]}, "run_times": {"this_property": ["HSE06 single point with band energies (10 atoms, 72 k-points, bands at 1 k-point): 7 s on 16 vCPUs (AMD EPYC).", "r²SCAN single point with independent-particle optics, 2 runs (10 atoms, 243 k-points): 7 s (1 k-point for the optics, 16 empty bands) and 2.0 min (27 empty bands) on 4 vCPUs (Intel Xeon).", "Together these used 11 vCPU-minutes."]}}